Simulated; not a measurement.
{"formula": "N2O4", "space_group": "Im-3", "property": "relaxed structure and formation energy", "method": {"name": "r²SCAN+rVV10", "program": "dft", "known_error": "On crystals of molecules or chains in our tests, it missed measured formation enthalpies by 0.07 eV per atom and volumes by 3% on average. Its competing phases and elements may have used any of our builds. Put on one zero, their energies agreed within 0.13 meV per atom in nine of ten, but about one magnetic run in fifty ended in another state."}, "notes": ["A learned potential took the relaxation's first steps, and DFT finished it. No distortion of lower symmetry was looked for, except any that an order of spins or orbitals brings, so the crystal may be unstable against one.", "The hull is built from a list of measured and predicted phases of these elements, in the same method. Most of those were relaxed by a learned potential and then loosely by DFT, which in a few left the potential's cell as it was.", "The cohesive energy is relative to free atoms, and not to free molecules.", "The formation energy is relative to N₂ molecules and O₂ molecules.", "In a crystal of molecules, the gap in r²SCAN+rVV10 was typically 35 to 45% narrower than by G₀W₀ in our tests."], "caution": "Some of these results are doubtful; see the notes after them.", "structure": {"cell": {"a": 7.6}, "sites": [["N", "12d", 0.3821, 0, 0], ["O", "24g", 0, 0.144, 0.3219]], "relaxed_in": "r²SCAN+rVV10", "before_relaxation": {"source": "a measured one from the Crystallography Open Database", "space_group": "Im-3", "cell": {"a": 7.753}, "sites": [["N", "12d", 0.3866, 0, 0], ["O", "24g", 0, 0.1419, 0.3272]]}}, "values": {"formation_energy_eV_per_atom": -0.233, "energy_above_hull_meV_per_atom": 0, "cohesive_energy_eV_per_atom": 3.73, "band_gap_eV": 3.13, "gap_is_direct": true, "least_direct_gap_eV": 3.13, "density_g_per_cm3": 2.09, "volume_Å3_per_atom": 12.19, "magnetic_order": "none", "dimensions_of_bonding": 0, "is_polar": false, "nearest_neighbours_Å": {"N–O": 1.19}, "neighbours": {"N": "2 O at 1.19 Å (135° apart) and 1 N at 1.79 Å", "O": "1 N at 1.19 Å"}, "lowest_mixture_of_other_formulas": [{"formula": "N2O5", "space_group": "P6_3/mmc", "share_of_atoms": 0.933, "formation_energy_eV_per_atom": -0.177, "structure_is_from": "the Materials Project"}, {"formula": "N2", "space_group": "P4_2/mnm", "share_of_atoms": 0.067, "formation_energy_eV_per_atom": -0.047, "structure_is_from": "the Materials Project"}], "energy_above_that_mixture_meV_per_atom": -65}, "measured": ["Measured at 100 K: a = 7.753 Å (Tsirelson et al., Acta Crystallographica B, 2009; COD 2104473). The relaxed volume is 5.8% smaller. In the measured cell, the relaxed fractional coordinates put every atom within 0.05 Å of its measured place.", "The measured melting point is 262 K (quoted by Song et al., Chemical Physics Letters, 2003).", "Measured: density 1.979 g/cm³ (solid, 78 K).", "Measured: volume 12.94 Å³/atom (100 K, diffraction)."], "notes_on_the_results": {"notes": ["Its volume ends 6% smaller than in the measured structure from which it began. The calculation leaves out thermal and zero-point expansion.", "The strongest bonds, judged by their lengths, form separate N₂O₄ groups, and the shortest contact between those is O–O at 3.00 Å.", "Another structure of this formula, one from the Materials Project in space group P2_1/c, lies 2 meV per atom above the crystal, which counts as a tie, and has nearly the same volume.", "No moments survive from a start with parallel spins.", "The band gap is direct, at H."]}, "run_times": {"relaxation_and_ground_state": ["r²SCAN+rVV10 single point (18 atoms, 32 k-points, spin-polarised): 7 s on 4 vCPUs (Intel Xeon).", "r²SCAN+rVV10 relaxation (18 atoms, 32 k-points, 8 steps): 13 s on 4 vCPUs (AMD EPYC).", "r²SCAN+rVV10 relaxation (18 atoms, 6×6×6 k-mesh, 2 steps): 4 s on 16 vCPUs (AMD EPYC).", "r²SCAN+rVV10 single point with band energies, 2 runs (18 atoms, 4×4×4 k-mesh): 6 s (bands at 2 k-points) and 10 s (bands at 23 k-points) on 4 vCPUs.", "Together these used 3.5 vCPU-minutes."]}}